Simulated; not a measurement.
{"formula": "Li4BiRhO6", "space_group": "C2", "property": "effective masses", "method": {"name": "r²SCAN without spin–orbit coupling or phonons, as the bare bands' conductivity masses, averaged over each edge's carriers at 300 K", "program": "The DFT code and BoltzTraP2 26.3.1"}, "notes": ["A carrier's mass is the harmonic mean over directions.", "The distance to the next band is the least at one k-point, among the states within 0.1 eV of the edge.", "Spin–orbit coupling on its heavy atoms can change the masses markedly.", "Coordinates of k are in the reciprocal axes of the conventional cell.", "The remaining notes are on the crystal's structure and ground state.", "In our tests on compounds of Rh, Ir, Pd, Pt or Au with oxygen or a halogen, the gap in r²SCAN was typically 30 to 50% narrower than HSE06's, which may itself be too wide."], "caution": "Some of these results are doubtful; see the notes after them.", "structure": {"cell": {"a": 5.289, "b": 9.312, "c": 5.121, "beta": 108.4}, "sites": [["Li", "2a", 0, 0, 0], ["Li", "2a", 0, 0.2966, 0], ["Li", "2a", 0, 0.6169, 0], ["Li", "2b", 0, 0.4689, 0.5], ["Bi", "2b", 0, 0.8036, 0.5], ["Rh", "2b", 0, 0.1349, 0.5], ["O", "4c", 0.2283, 0.9755, 0.7393], ["O", "4c", 0.2329, 0.2898, 0.7342], ["O", "4c", 0.245, 0.1391, 0.2631]], "relaxed_in": "r²SCAN", "starting_structure": "a calculated one from the Open Quantum Materials Database"}, "values": {"electron_mass_mₑ": 1.1, "electron_masses_by_direction_mₑ": {"at 14° from the normal to the ab plane": 0.88, "along b": 1.2, "at 14° from a": 1.5}, "electron_density_of_states_mass_mₑ": 1.1, "effective_density_of_conduction_states_at_300_K_per_cm3": 2.9e+19, "conduction_bottom_at": "Γ", "distance_to_the_next_conduction_band_eV": 1.71, "hole_mass_mₑ": 4.6, "hole_masses_by_direction_mₑ": {"along b": 3.7, "at 3° from a": 4.5, "at 3° from the normal to the ab plane": 6.3}, "hole_density_of_states_mass_mₑ": 8.6, "effective_density_of_valence_states_at_300_K_per_cm3": 6.3e+20, "valence_top_at": "zone-boundary point k = (0, 1, 0.5)", "distance_to_the_next_valence_band_eV": 0.03}, "ground_state": {"method": "r²SCAN", "program": "dft", "energy_above_hull_meV_per_atom": 0, "magnetic_order": "none"}, "notes_on_the_results": {"notes": ["HSE06 puts the valence top at zone-boundary point k = (0, 1, 0), so the holes' masses may differ from these.", "The gap of these bands, 1.21 eV, is well under HSE06's with spin–orbit coupling, 2.25, but HSE06 can overstate the gaps of such compounds, so either may be the nearer."], "on_the_method": {"known_error": "We have no test on bands as narrow as its holes', whose masses depend strongly on the functional, and whose real carriers often hop as small polarons."}}, "run_times": {"this_property": ["r²SCAN single point with band energies, 4 runs (12 atoms, 80 k-points): from 10 s (bands at 150 k-points) to 17 s (bands at 320 k-points) on 16 vCPUs (Intel Xeon), summing to 52 s.", "r²SCAN single point with band energies (12 atoms, 80 k-points, bands at 114 k-points): 27 s on 4 vCPUs (Intel Xeon).", "BoltzTraP2, band interpolation and Boltzmann transport (12 atoms, 3 bands, 527 irreducible k-points): 10 s on 4 vCPUs (AMD EPYC).", "Together these used 16 vCPU-minutes."]}}